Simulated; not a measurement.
{"formula": "Zr2Au2In", "space_group": "P4/mbm", "property": "surface energy and work function", "of": {"face": "(1 1 0)", "terminations": ["2 In, with Zr at 0.83 Å beneath it as cut", "Zr, with Au at 0.44 Å beneath it as cut"]}, "method": {"name": "r²SCAN on a slab", "program": "dft", "known_error": "In our r²SCAN tests, work functions were 0.2 eV too low on average and up to 0.7 (37 faces of 16 crystals), and five elements' mean surface energies within 21% of measurement; compounds' are untested."}, "notes": ["The surface stress is rough: in our test on one face of a metal, it went from 0.8 to 1.9 N/m with the mesh and the thickness.", "The cut breaks 20.5 Zr–In (3.33 Å), 10.3 Au–In (2.94 Å) and 10.3 Zr–Au (2.80 Å) bonds per nm², for the two new faces together.", "The slab's two sides differ, so its energy and stress are their means, and any pair of numbers is in the order of the terminations.", "The slab is bare and stoichiometric. A learned potential (PET-OMat) chose its cut and starting positions, from which r²SCAN relaxed it, with its middle held. A reconstruction may have been missed, and no other thickness was tried.", "The values leave out spin–orbit coupling.", "The remaining notes are on the crystal's structure and ground state.", "A real form can lie above another if it is made at high pressure or temperature. DFT can also misrank two forms, as r²SCAN puts rutile above anatase, and hcp Co above bcc."], "values": {"mean_surface_energy_J_per_m2": 1.6, "work_function_eV": [4.46, 3.81], "mean_tensile_surface_stress_averaged_over_directions_N_per_m": 1.8, "outer_atoms_move_out_from_slab_middle_A": [{"In": -0.1}, {"Zr": -0.35}]}, "structure": {"cell": {"a": 7.482, "c": 3.681}, "sites": [["Zr", "4g", 0.1715, 0.6715, 0], ["Au", "4h", 0.3704, 0.8704, 0.5], ["In", "2b", 0, 0, 0.5]], "relaxed_in": "r²SCAN", "starting_structure": "a calculated one from the Materials Project", "slab": {"atoms": 30, "thickness_A": 15.9, "surface_cell": {"a": 3.68, "b": 10.58, "gamma": 90.0}}}, "ground_state": {"method": "r²SCAN", "program": "dft", "energy_above_hull_meV_per_atom": 45, "magnetic_order": "none"}, "notes_on_the_results": {"notes": ["Another cut of this face gives 1.54 J/m², as the mean of its two sides.", "Another cut of this face gives 1.64 J/m².", "The remaining notes are on the crystal's structure and ground state.", "The crystal lies 45 meV per atom above another structure of this formula, one from the Materials Project in space group P4_2/mnm."]}, "run_times": {"this_property": ["The learned potential PET-OMat, first guess at the structure, which DFT may not use (10 atoms): 8 s on 4 vCPUs (AMD EPYC).", "The learned potential PET-OMat, screening and relaxations of candidate slabs, 3 runs (at most 112 atoms): from 50 s (1 face) to 4.5 min (10 faces) on 16 vCPUs, summing to 6.5 min.", "r²SCAN relaxation in a fixed cell, 6 runs (cell with vacuum): from 35 s (20 atoms, 50 k-points, 5 steps) to 2.4 min (60 atoms, 20 k-points, 7 steps) on 16 vCPUs, summing to 7.4 min.", "r²SCAN single point, 11 runs: from 20 s (10 atoms, 1,080 k-points) to 2.1 min (60 atoms, 48 k-points, cell with vacuum) on 16 vCPUs (AMD EPYC), summing to 9.8 min.", "Together these used 6.3 vCPU-hours.", "These runs were for 6 cuts of its faces together."]}}